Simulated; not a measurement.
{"formula": "K5NaBr6", "space_group": "C2/m", "property": "refractive index and optical absorption", "method": {"name": "r²SCAN+rVV10 by independent particles, moved to HSE06's gap, without excitons, local fields, phonons or spin–orbit coupling", "program": "dft", "known_error": "In our tests on 54 crystals with direct gaps over 1.2 eV, it missed the refractive index measured below the gap by 3% on average, while Abbe numbers were about a quarter too high, and absorption near the edge was often only half the measured."}, "notes": ["The onsets rest on HSE06's gap, which is too narrow in such halides, and leave out excitons, which lower a real edge and so take back part of that error. In our tests on five, that gap lay from 1.5 eV under the measured edge of absorption to 0.3 above it.", "The remaining notes are on the crystal's structure and ground state.", "The gap of a halide in r²SCAN+rVV10 is typically 25 to 35% too narrow, by our tests."], "caution": "Some of these results are doubtful; see the notes after them.", "values": {"refractive_index_at_long_wavelengths": 1.62, "electronic_permittivity": 2.64, "refractive_index_at_589_nm": 1.65, "birefringence_at_long_wavelengths": 0.0, "birefringence_at_589_nm": 0.0, "abbe_number": 38, "onset_of_direct_absorption_at_1_per_μm_eV": 5.6, "onset_above_band_gap_eV": 0.02, "onset_of_direct_absorption_at_10_per_μm_eV": 6.34, "direct_absorption_at_589_nm_per_μm": 0, "efficiency_of_an_ideal_solar_cell_0.5_μm_thick_by_direct_absorption_percent": 0.0}, "structure": {"cell": {"a": 7.892, "b": 13.662, "c": 7.883, "beta": 109.54}, "sites": [["K", "2a", 0, 0, 0], ["K", "4g", 0, 0.3297, 0], ["K", "4h", 0, 0.1659, 0.5], ["Na", "2d", 0, 0.5, 0.5], ["Br", "4i", 0.2637, 0, 0.7411], ["Br", "8j", 0.2388, 0.341, 0.7402]], "relaxed_in": "r²SCAN+rVV10", "starting_structure": "a calculated one from the Alexandria database"}, "ground_state": {"method": "r²SCAN+rVV10", "program": "dft", "energy_above_hull_meV_per_atom": 11, "magnetic_order": "none"}, "notes_on_the_results": {"notes": ["Every transition is moved up by 0.61 eV, which makes the least direct gap 5.59 eV, as in HSE06. That is also its band gap.", "The transition across r²SCAN+rVV10's least direct gap, at Γ, is allowed: its Kane energy 2|p|²/m is 7.85 eV, as a mean over polarisations. That is summed over the 3 transitions within about 0.03 eV of the lowest.", "The polarisations' onsets lie close together: their spread, from where one reaches 1 per μm to where all do, is 0.01 eV.", "Up to 13 eV, the mean ε₂, smoothed by 0.1 eV, has peaks of 4.8 at 8.0 eV and 4.7 at 10.8 eV.", "Spin–orbit coupling, which is left out, narrows the least direct gap by 0.17 eV, and may move the onsets by as much."]}, "run_times": {"this_property": ["HSE06 single point with band energies (12 atoms, 18 k-points, bands at 4 k-points): 20 s on 16 vCPUs (Intel Xeon).", "r²SCAN+rVV10 single point with independent-particle optics (12 atoms, 36 k-points, 117 bands, k·p interpolation between the k-points): 31 s on 4 vCPUs (AMD EPYC).", "r²SCAN+rVV10 single point with independent-particle optics (12 atoms, 36 k-points, 1 k-point for the optics, 38 empty bands): 19 s on 4 vCPUs (AMD EPYC).", "Together these used 8.7 vCPU-minutes."]}}